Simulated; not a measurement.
{"title": "Selective deposition: binding and first reactions of Mo(MeCp)(CO)₂(NO) [dicarbonyl(methylcyclopentadienyl)(nitrosyl)molybdenum] on amorphous Si₃N₄ with 4.3 NH₂ and 4.3 NH per nm²", "notation": "A star marks what is bound to the surface. MeCp is methylcyclopentadienyl, CO is carbonyl and NO is nitrosyl.", "series": [{"series": "Selective deposition: Mo(MeCp)(CO)₂(NO) [dicarbonyl(methylcyclopentadienyl)(nitrosyl)molybdenum] on each surface", "what_changes": "the surface"}, {"series": "Selective deposition: each precursor on amorphous Si₃N₄ with 4.3 NH₂ and 4.3 NH per nm²", "what_changes": "the precursor"}], "method": {"slab": "The slab was cut from a glass that learned NEP potentials quenched from the melt, and that r²SCAN+rVV10 relaxed to zero stress. Its lower part is held, and the cut bonds there are capped with H. The learned PET-MAD-S 1.6 annealed both the glass and the slab's top, and r²SCAN+rVV10 then chose among several forms. For this record DFT relaxed all but the 39 held atoms of the slab's 105 (Si₃₁N₄₆H₂₈), in a periodic cell of 10.73 by 10.87 Å at 87° (1.16 nm²) that is 32.5 Å high.", "dft": "Plane-wave PAW DFT, with a cutoff of 540 eV (around which the plane waves fade out), the Γ point alone, Gaussian smearing of 0.01 eV and a dipole correction. Each gas is one molecule in a box, at the same cutoff. Structures were converged on r²SCAN+rVV10's own forces, to 0.03 eV/Å unless a doubt says otherwise, by our optimiser, in which a learned potential only chooses the next point. Each energy is then a single point with a search for lower electronic states, magnetic ones included. The values in HSE06-D3(BJ), optB88-vdW, rev-vdW-DF2 and ωB97M-V are such single points on r²SCAN+rVV10's structures, and not those methods' own minima or saddles.", "search_for_poses": "Poses of the whole molecule were proposed by the learned potential PET-MAD-S 1.6.0 and another learned potential, from 240 starts and by brief heating. DFT relaxed 7 of the lowest. The bound state is the lowest that stayed whole, of those and of the reactions' own starts, and a lower one may exist.", "search_for_reactions": "The sorts of reaction were chosen by rule, from the molecule's groups and the face's sites. Each was searched with the potential PET-MAD (PET-MAD-S 1.6, learned from r²SCAN without spin), with D3(BJ) added, from many docked starts at a few sites of each kind and from the lowest poses, by climbing from half-made bonds and by driving them. A second search with a learned potential proposed further paths. DFT followed the likeliest paths of the likeliest sorts, going by their tops and by how firmly their products are held. A product is its own path's, and a lower one may lie at another site. A saddle has a negative curvature in DFT, and was followed down on both sides. No barrier was searched for between the gas, the bound state and a path's own start. A lower path, or another reaction altogether, may exist.", "warnings": "The optimiser's points go through the program's interface for dynamics, which can warn of a trajectory's energy whenever the search jumps to an unrelated structure. A real change of electronic state at a given structure shows against its single point, and is then listed as a doubt.", "states": "All of these are r²SCAN+rVV10's, unless a key names another method. An atom's number is its place in the cell, and a bonded neighbour is any atom within about 1.3 times the sum of the covalent radii, which at a saddle can be a mere contact. Energies count from the surface before the step, with any arriving gas far away. An imaginary wavenumber is from DFT's curvature along a direction that the optimiser's model gave, so its size is a lower limit. A slab's gap and edges are those of the whole thin slab at its k-points, surface states and underside included, so they aren't the material's own. Where a molecule has no bound empty level, its LUMO is a state of its box. The dipole is the whole cell's, and is positive where its positive end is on top. Lists of vibrations hold the other atoms still, and so can give a smaller imaginary one. Positions are those of the molecule and the atoms that hold it, with the vacuum along +z."}, "known_errors": ["This method's transition states missed our check against measurements: r²SCAN+rVV10 put 18 of 19, mostly of small molecules on silicon and metals, lower against the gas than experiments do, and was off by 0.38 eV on average (76% of their mean size, or 3.7 decades in a rate at 250 °C), and rev-vdW-DF2 by 0.30 eV (59%). A second check judged r²SCAN+rVV10's mean errors by pass marks that we fixed beforehand. Its measurements are mostly of small molecules, and its desorptions mostly of weakly bound ones, near 200 K. The 55 free-energy barriers to desorption from metals were 22% off, mostly too high, which passes, but is no better than guessing one value for all (rev-vdW-DF2 was 30% off, mostly too low, and misses). Without Au and Ag r²SCAN+rVV10's error is 32%, which would miss. The 31 on bare oxides and graphite were 18% off, which passes (rev-vdW-DF2 was 29% off, and misses). The 20 prefactors of desorption were 1.5 decades off, mostly too high, which only just passes, but is no better than guessing one value for all. The 16 free-energy barriers to a first reaction on metals were 26% off, mostly too low, which misses (rev-vdW-DF2 was 26% off, mostly too low, and misses). The 14 free-energy barriers to a layer's decomposition on metals were 51% off, mostly too high, which misses, and is no better than guessing one value for all (rev-vdW-DF2 was 50% off, and misses). The worst was four times too high, in a perfect layer that left its fragments no free site, and 3 more layers gave no value. The 10 chances that a precursor reacts at a collision were 4.2 decades off, too high in 8, which misses, and is no better than guessing one value for all (rev-vdW-DF2 was 4.0 decades off, too high in 8, and misses). About half of those references are our estimates from the dose that saturates a face, whereas the calculation is for its best site. The 12 chances that H₂ or CH₄ reacts at a collision with a metal were 1.6 decades off, too high in 12, which passes (rev-vdW-DF2 was 1.0 decades off, too high in 10, and passes). The 43 full layers' densities were 27% off, which misses. On metals the outcome was right for 42 of 43 molecules that react on heating, and 18 of 27 that leave whole, which misses. Another 5 of its slowest cases hadn't ended. No rate was checked for a precursor of Mo, Ru or Hf, on a native oxide, or for any precursor on a layer.", "In r²SCAN+rVV10, 39 bound states moved by 0.02 eV on average (1% of the binding), and by 0.2 eV at most. The tops of 34 fastest reactions moved by 0.11 eV (11% of the barrier): four were lower by 0.1 to 0.5 eV, and three were higher, the worst by 0.8 and 1.2 eV. Once a slower reaction's top fell by 0.5 eV, which made it the fastest. Both searches share their potentials and their rules for sites, so they can miss the same path.", "Outside the rates, energies are electronic ones, extrapolated to no smearing, with no zero-point, thermal or entropy terms and no spin–orbit coupling. They hold for this slab and coverage, and the slab's size wasn't varied for this case.", "The face is one ideal slab, without steps, defects or impurities other than any that its description names, and it carries one such molecule in each cell.", "These are calculated steps on ideal slabs, and no forecast of whether or where a film grows, even where the methods agree. A rule that we built on such steps called 22 of 50 published cases of selective deposition rightly (44%), where always saying “no selectivity” gets 25.", "The Si₃N₄ slab isn't in its lowest form. The values here count from the slab as it was prepared, unless they say otherwise."], "doubts": ["This is one patch of 1.2 nm² of one glass, whose sites differ from each other and from other patches'. Its top has tetrahedra that share an edge, which may be unusually reactive.", "Some of these results are doubtful; see the notes after them."], "binding": {"value": {"quantity": "adsorption energy, which is negative where it binds. With its sign turned it's the barrier to desorption, if none lies in the way of adsorption", "eV": {"r²SCAN+rVV10": -0.87, "HSE06-D3(BJ)": -1.0, "optB88-vdW": -1.0, "rev-vdW-DF2": -0.76, "ωB97M-V": -0.97}, "agreement": "The slab's 5 methods with dispersion agree on the sign, and span 0.24 eV, or 28% of r²SCAN+rVV10's value."}, "relaxed_poses_above_the_lowest_in_r²SCAN+rVV10_eV": "0.00, 0.00, 0.02, 0.06, 0.08, 0.09, 0.63. These are the relaxations' own energies, before any search for a lower magnetic state.", "held_by": "no bond or hydrogen bond, going by distances", "shortest_distances_Å": {"its Mo to the face's H": 3.07}, "states": {"the surface alone": {"bonded_neighbours_Å": {"H90": "N72 1.01"}, "bader_charges_e": {"H90": 0.37}, "gap_eV": {"r²SCAN+rVV10": 3.77, "HSE06-D3(BJ)": 4.4}, "band_edges_from_the_vacuum_eV": {"r²SCAN+rVV10": {"highest_filled": -4.53, "lowest_empty": -0.76}, "HSE06-D3(BJ)": {"highest_filled": -5.15, "lowest_empty": -0.75}}, "dipole_e_Å": 0.48}, "the free molecule": {"bonded_neighbours_Å": {"Mo106": "N124 1.81, C122 1.98, C120 1.98, C111 2.35, C112 2.36, C110 2.37, C107 2.38, C108 2.40", "N124": "O125 1.17, Mo106 1.81"}, "bader_charges_e": {"Mo106": 1.51, "N124": -0.05}, "homo_lumo_gap_eV": {"r²SCAN+rVV10": 2.92, "HSE06-D3(BJ)": 3.74}}, "the bound molecule": {"bonded_neighbours_Å": {"H90": "N72 1.01", "Mo106": "N124 1.82, C122 1.98, C120 1.98, C111 2.35, C112 2.35, C110 2.37, C107 2.38, C108 2.41", "N124": "O125 1.18, Mo106 1.82"}, "bader_charges_e": {"H90": 0.38, "Mo106": 1.52, "N124": -0.09, "sum over the atoms from the gas": -0.04}, "gap_eV": {"r²SCAN+rVV10": 2.2, "HSE06-D3(BJ)": 3.18}, "dipole_e_Å": 0.17}}, "vibrations": {"method": "r²SCAN+rVV10, harmonic, with imaginary wavenumbers written as negative", "moving_atoms": "C8H7MoNO3", "zero_point_energy_less_the_reactants_eV": 0.02, "wavenumbers_per_cm": [3233, 3216, 3211, 3177, 3104, 3075, 3008, 2053, 1989, 1732, 1505, 1495, 1482, 1410, 1408, 1396, 1365, 1252, 1241, 1076, 1060, 1050, 1039, 995, 940, 929, 883, 859, 838, 814, 645, 639, 638, 625, 608, 607, 570, 472, 469, 460, 456, 404, 383, 354, 328, 323, 223, 186, 107, 94, 93, 87, 85, 75, 58, 41, 38, 35, 20, 16]}, "positions_Å": "N72 0.86 8.83 13.86; H90 0.95 8.20 14.64; Mo106 2.38 7.38 17.23; C107 3.99 7.24 15.49; C108 4.51 8.18 16.43; C109 4.83 9.62 16.17; C110 4.72 7.49 17.65; C111 4.35 6.12 17.46; C112 3.91 5.97 16.12; H113 3.72 7.45 14.46; H114 4.15 10.06 15.44; H115 5.85 9.70 15.78; H116 4.78 10.20 17.09; H117 5.11 7.92 18.56; H118 4.43 5.34 18.20; H119 3.53 5.08 15.65; C120 1.86 7.19 19.13; O121 1.59 7.05 20.24; C122 1.75 9.25 17.24; O123 1.43 10.36 17.22; N124 0.78 6.77 16.66; O125 -0.25 6.36 16.25"}, "reactions": [{"sort": "loss of its CO to the gas", "equation": "Mo(MeCp)(CO)₂(NO) → Mo(MeCp)(CO)(NO)* + CO", "reacting_bonds": {"where_the_path's_search_began": "at an NH bonded to two Si", "bonds_to_form": ["Mo106–N72"], "bonds_to_break": ["Mo106–C122"]}, "outcome": "One saddle was found on the path.", "values": [{"quantity": "barrier, from the bound molecule to the highest saddle", "eV": {"r²SCAN+rVV10": 1.27, "HSE06-D3(BJ)": 1.28, "optB88-vdW": 1.26, "rev-vdW-DF2": 1.29, "ωB97M-V": 1.16}, "agreement": "The slab's 5 methods with dispersion span 0.13 eV, or 10% of r²SCAN+rVV10's value."}, {"quantity": "energy of the highest saddle, from the reactants apart", "eV": {"r²SCAN+rVV10": 0.4, "HSE06-D3(BJ)": 0.28, "optB88-vdW": 0.27, "rev-vdW-DF2": 0.53, "ωB97M-V": 0.19}, "agreement": "The slab's 5 methods with dispersion agree on the sign, and span 0.34 eV, or 85% of r²SCAN+rVV10's value."}, {"quantity": "reaction energy with all the products on the surface, from the reactants apart", "eV": {"r²SCAN+rVV10": 0.04, "HSE06-D3(BJ)": -0.21, "optB88-vdW": -0.1, "rev-vdW-DF2": 0.18, "ωB97M-V": -0.43}, "agreement": "The slab's 5 methods with dispersion disagree on the sign, and span 0.61 eV, about a value near zero."}, {"quantity": "reaction energy with the by-product in the gas, from the reactants apart", "eV": {"r²SCAN+rVV10": 0.24, "HSE06-D3(BJ)": -0.01, "optB88-vdW": 0.14, "rev-vdW-DF2": 0.35, "ωB97M-V": -0.22}, "agreement": "The slab's 5 methods with dispersion disagree on the sign, and span 0.57 eV, or 237% of r²SCAN+rVV10's value."}, {"quantity": "desorption energy of the by-product, which includes the surface's relaxation afterwards, with no barrier searched for", "eV": {"r²SCAN+rVV10": 0.2, "HSE06-D3(BJ)": 0.2, "optB88-vdW": 0.24, "rev-vdW-DF2": 0.17, "ωB97M-V": 0.2}, "agreement": "The slab's 5 methods with dispersion agree on the sign, and span 0.07 eV, or 35% of r²SCAN+rVV10's value."}], "states": [{"state": "the path's start", "is": "a minimum", "energy_eV": -0.81, "lengths_Å": {"Mo106–N72": 3.86, "Mo106–C122": 1.98}, "bonded_neighbours_Å": {"N72": "H90 1.01, Si69 1.74, Si59 1.75", "Mo106": "N124 1.81, C120 1.97, C122 1.98, C112 2.35, C111 2.35, C107 2.37, C110 2.38, C108 2.41", "C122": "O123 1.15, Mo106 1.98"}, "bader_charges_e": {"N72": -1.98, "Mo106": 1.52, "C122": 0.86, "sum over the atoms from the gas": -0.02}, "gap_eV": {"r²SCAN+rVV10": 2.32, "HSE06-D3(BJ)": 3.32}, "dipole_e_Å": 0.13}, {"state": "the saddle", "is": "a saddle", "energy_eV": 0.4, "lengths_Å": {"Mo106–N72": 2.22, "Mo106–C122": 2.54}, "angles_deg": {"C122–Mo106–N72": 157}, "imaginary_wavenumber_per_cm": 198, "bonded_neighbours_Å": {"N72": "H90 1.02, Si69 1.80, Si59 1.83, Mo106 2.22", "Mo106": "N124 1.79, N72 2.22, C120 1.93, C107 2.41, C108 2.43, C110 2.47, C112 2.48, C111 2.54, C122 2.54", "C122": "O123 1.14, Mo106 2.54"}, "bader_charges_e": {"N72": -1.87, "Mo106": 1.64, "C122": 1.03}, "gap_eV": {"r²SCAN+rVV10": 2.17, "HSE06-D3(BJ)": 2.99}, "dipole_e_Å": -0.18}, {"state": "the path's end", "is": "a minimum", "energy_eV": 0.04, "lengths_Å": {"Mo106–N72": 2.22, "Mo106–C122": 4.11}, "bonded_neighbours_Å": {"N72": "H90 1.02, Si69 1.80, Si59 1.82, Mo106 2.22", "Mo106": "N124 1.78, N72 2.22, C120 1.93, C107 2.29, C108 2.32, C110 2.39, C112 2.39, C111 2.43", "C122": "O123 1.13"}, "bader_charges_e": {"N72": -1.9, "Mo106": 1.58, "C122": 1.21}, "gap_eV": {"r²SCAN+rVV10": 2.31, "HSE06-D3(BJ)": 3.2}, "dipole_e_Å": 0.0}, {"state": "the surface after the step", "is": "a minimum", "lengths_Å": {"Mo106–N72": 2.22}, "bonded_neighbours_Å": {"N72": "H90 1.02, Si69 1.80, Si59 1.82, Mo106 2.22", "Mo106": "N124 1.78, N72 2.22, C120 1.93, C107 2.30, C108 2.32, C110 2.39, C112 2.39, C111 2.43"}, "bader_charges_e": {"N72": -1.9, "Mo106": 1.57}, "gap_eV": {"r²SCAN+rVV10": 2.35, "HSE06-D3(BJ)": 3.23}, "band_edges_from_the_vacuum_eV": {"r²SCAN+rVV10": {"highest_filled": -4.27, "lowest_empty": -1.92}, "HSE06-D3(BJ)": {"highest_filled": -4.78, "lowest_empty": -1.55}}, "dipole_e_Å": 0.02}, {"state": "the leaving gas", "is": "a molecule of CO", "bonded_neighbours_Å": {"C122": "O123 1.13"}, "bader_charges_e": {"C122": 1.21}, "homo_lumo_gap_eV": {"r²SCAN+rVV10": 7.82, "HSE06-D3(BJ)": 9.19}}], "vibrations_at_its_top": {"method": "r²SCAN+rVV10, harmonic, with imaginary wavenumbers written as negative", "moving_atoms": "C8H9MoN2O3", "zero_point_energy_less_the_reactants_eV": -0.01, "wavenumbers_per_cm": [3421, 3296, 3233, 3219, 3217, 3188, 3100, 3073, 3013, 2040, 1913, 1594, 1508, 1493, 1475, 1437, 1410, 1396, 1362, 1259, 1252, 1121, 1087, 1079, 1062, 1060, 1049, 1042, 987, 945, 935, 865, 860, 824, 792, 739, 643, 632, 619, 617, 610, 603, 575, 535, 511, 491, 460, 448, 352, 333, 326, 272, 259, 256, 209, 168, 151, 147, 120, 106, 98, 90, 79, 58, 47, 37, 36, 25, -204]}, "positions_Å": {"the saddle": "Si59 -0.09 8.53 12.41; Si69 2.18 9.35 12.82; N72 0.99 8.52 13.88; H90 1.30 7.55 14.00; Mo106 0.56 8.97 16.01; C107 2.21 9.34 17.73; C108 1.77 8.00 17.87; C109 1.09 7.40 19.06; C110 2.22 7.29 16.71; C111 2.97 8.18 15.91; C112 2.94 9.46 16.51; H113 2.02 10.13 18.44; H114 0.40 8.11 19.52; H115 1.83 7.12 19.81; H116 0.53 6.50 18.78; H117 2.07 6.24 16.51; H118 3.43 7.93 14.97; H119 3.41 10.35 16.12; C120 -0.82 7.63 16.09; O121 -1.61 6.78 16.22; C122 -0.81 9.73 18.01; O123 -1.87 10.15 18.13; N124 -0.60 10.26 15.57; O125 -1.44 11.12 15.38", "the surface after the step": "Si59 -0.09 8.52 12.39; Si69 2.17 9.35 12.82; N72 0.97 8.52 13.87; H90 1.28 7.56 14.02; Mo106 0.38 9.04 15.94; C107 1.47 9.84 17.80; C108 1.05 8.51 18.09; C109 0.15 8.07 19.20; C110 1.82 7.65 17.24; C111 2.68 8.44 16.45; C112 2.48 9.80 16.79; H113 1.09 10.73 18.29; H114 -0.58 8.85 19.44; H115 0.72 7.86 20.10; H116 -0.40 7.17 18.93; H117 1.75 6.57 17.21; H118 3.35 8.08 15.68; H119 3.01 10.63 16.35; C120 -1.02 7.72 16.11; O121 -1.83 6.93 16.40; N124 -0.78 10.37 15.66; O125 -1.54 11.31 15.57"}}, {"sort": "exchange of its MeCp with the face's N–H", "equation": "N–H* + Mo(MeCp)(CO)₂(NO) → N–Mo(CO)₂(NO)* + MeCpH", "reacting_bonds": {"where_the_path's_search_began": "at an NH₂ bonded to one Si, with that group's own hydrogen", "bonds_to_form": ["H99–C107", "Mo106–N97"], "bonds_to_break": ["N97–H99"], "bonds_free_to_break_or_stay": ["Mo106–C107", "Mo106–C108", "Mo106–C110", "Mo106–C111", "Mo106–C112"]}, "outcome": "Two saddles were found on the path. The product has a lower form, which a learned potential found and DFT relaxed, and the way to it wasn't calculated.", "values": [{"quantity": "barrier, from the bound molecule to the highest saddle", "eV": {"r²SCAN+rVV10": 1.49, "HSE06-D3(BJ)": 1.48, "optB88-vdW": 1.45, "rev-vdW-DF2": 1.49, "ωB97M-V": 1.83}, "agreement": "The slab's 5 methods with dispersion span 0.38 eV, or 26% of r²SCAN+rVV10's value."}, {"quantity": "energy of the highest saddle, from the reactants apart", "eV": {"r²SCAN+rVV10": 0.62, "HSE06-D3(BJ)": 0.48, "optB88-vdW": 0.45, "rev-vdW-DF2": 0.73, "ωB97M-V": 0.86}, "agreement": "The slab's 5 methods with dispersion agree on the sign, and span 0.41 eV, or 66% of r²SCAN+rVV10's value."}, {"quantity": "reaction energy with all the products on the surface, from the reactants apart", "eV": {"r²SCAN+rVV10": 0.32, "HSE06-D3(BJ)": 0.1, "optB88-vdW": 0.08, "rev-vdW-DF2": 0.42, "ωB97M-V": 0.34}, "agreement": "The slab's 5 methods with dispersion agree on the sign, and span 0.34 eV, or 106% of r²SCAN+rVV10's value."}, {"quantity": "reaction energy with the by-product in the gas, from the reactants apart", "eV": {"r²SCAN+rVV10": 0.72, "HSE06-D3(BJ)": 0.53, "optB88-vdW": 0.53, "rev-vdW-DF2": 0.68, "ωB97M-V": 0.87}, "agreement": "The slab's 5 methods with dispersion agree on the sign, and span 0.34 eV, or 47% of r²SCAN+rVV10's value."}, {"quantity": "the same, with the product in its settled form", "eV": {"r²SCAN+rVV10": 0.35, "HSE06-D3(BJ)": 0.21, "optB88-vdW": 0.21, "rev-vdW-DF2": 0.37, "ωB97M-V": 0.45}, "agreement": "The slab's 5 methods with dispersion agree on the sign, and span 0.24 eV, or 69% of r²SCAN+rVV10's value."}, {"quantity": "desorption energy of the by-product, which includes the surface's relaxation afterwards, with no barrier searched for", "eV": {"r²SCAN+rVV10": 0.4, "HSE06-D3(BJ)": 0.43, "optB88-vdW": 0.44, "rev-vdW-DF2": 0.26, "ωB97M-V": 0.53}, "agreement": "The slab's 5 methods with dispersion agree on the sign, and span 0.27 eV, or 68% of r²SCAN+rVV10's value."}], "notes": ["HSE06-D3(BJ)'s values are less sure, since the program warned of saddle 1 (dispersion reference change)."], "states": [{"state": "saddle 2", "is": "a saddle", "energy_eV": 0.62, "lengths_Å": {"H99–C107": 1.28, "Mo106–N97": 2.25, "N97–H99": 1.47, "Mo106–C107": 3.19, "Mo106–C108": 3.73, "Mo106–C110": 3.59, "Mo106–C111": 2.93, "Mo106–C112": 2.62}, "angles_deg": {"N97–H99–C107": 157, "Mo106–C107–H99": 52, "H99–N97–Mo106": 86, "C107–Mo106–N97": 56, "C108–Mo106–N97": 70, "C110–Mo106–N97": 92, "C111–Mo106–N97": 100, "C112–Mo106–N97": 77}, "imaginary_wavenumber_per_cm": 884, "bonded_neighbours_Å": {"N97": "H98 1.02, Si63 1.73, Mo106 2.25", "H99": "C107 1.28", "Mo106": "N124 1.79, N97 2.25, N103 2.40, C122 1.97, C120 1.99, C112 2.62", "C107": "H113 1.09, H99 1.28, C108 1.45, C112 1.47", "C108": "C110 1.38, C107 1.45, C109 1.49", "C110": "H117 1.08, C108 1.38, C111 1.42", "C111": "H118 1.08, C112 1.39, C110 1.42", "C112": "H119 1.08, C111 1.39, C107 1.47, Mo106 2.62"}, "bader_charges_e": {"N97": -1.67, "H99": 0.31, "Mo106": 1.68, "C107": -0.17, "C108": -0.04, "C110": -0.05, "C111": -0.07, "C112": -0.22}, "gap_eV": {"r²SCAN+rVV10": 2.76, "HSE06-D3(BJ)": 3.57}, "dipole_e_Å": -0.24, "other_bonds_since_the_reactants": "N103–Mo106 formed"}, {"state": "the path's end", "is": "a minimum", "energy_eV": 0.32, "lengths_Å": {"H99–C107": 1.09, "Mo106–N97": 2.12, "N97–H99": 2.49, "Mo106–C107": 3.49, "Mo106–C108": 4.18, "Mo106–C110": 4.09, "Mo106–C111": 3.28, "Mo106–C112": 2.76}, "bonded_neighbours_Å": {"N97": "H98 1.02, Si63 1.70, Mo106 2.12", "H99": "C107 1.09", "Mo106": "N124 1.78, N97 2.12, N103 2.41, C122 1.96, C120 2.00", "C107": "H99 1.09, H113 1.10, C112 1.50, C108 1.50", "C108": "C110 1.36, C109 1.48, C107 1.50", "C110": "H117 1.08, C108 1.36, C111 1.45", "C111": "H118 1.08, C112 1.36, C110 1.45", "C112": "H119 1.09, C111 1.36, C107 1.50"}, "bader_charges_e": {"N97": -1.74, "H99": 0.07, "Mo106": 1.71, "C107": 0.0, "C108": -0.03, "C110": -0.03, "C111": -0.04, "C112": -0.15}, "gap_eV": {"r²SCAN+rVV10": 2.25, "HSE06-D3(BJ)": 3.07}, "dipole_e_Å": -0.08, "other_bonds_since_the_reactants": "N103–Mo106 formed"}, {"state": "the surface after the step", "is": "a minimum", "lengths_Å": {"Mo106–N97": 2.06}, "bonded_neighbours_Å": {"N97": "H98 1.02, Si63 1.72, Mo106 2.06", "Mo106": "N124 1.82, N97 2.06, N103 2.37, C120 1.95, C122 1.97"}, "bader_charges_e": {"N97": -1.72, "Mo106": 1.68}, "gap_eV": {"r²SCAN+rVV10": 2.67, "HSE06-D3(BJ)": 3.61}, "band_edges_from_the_vacuum_eV": {"r²SCAN+rVV10": {"highest_filled": -5.68, "lowest_empty": -3.02}, "HSE06-D3(BJ)": {"highest_filled": -6.3, "lowest_empty": -2.69}}, "dipole_e_Å": -0.26, "other_bonds_since_the_reactants": "N103–Mo106 formed"}, {"state": "the settled product", "bonded_neighbours_Å": {"N97": "H98 1.01, Si63 1.69, Mo106 2.16", "Mo106": "N124 1.80, N97 2.16, N103 2.34, N66 2.44, C122 1.96, C120 2.00"}, "bader_charges_e": {"N97": -1.75, "Mo106": 1.72}, "gap_eV": {"r²SCAN+rVV10": 2.27, "HSE06-D3(BJ)": 3.09}, "dipole_e_Å": -0.17}]}], "rates": {"about": "Rates are by transition-state theory, from each named method's energies on r²SCAN+rVV10's structures, with a value for each temperature. The spread is the range of the methods' logarithms. rev-vdW-DF2 and optB88-vdW are close kin, so their agreement shows little. Gases are ideal, with their translation, rigid rotation, symmetry number and spin. Calculated vibrations are r²SCAN+rVV10's harmonic ones, of the whole molecule and of the surface's light atoms that it engages. A small imaginary one counts as real, and any under 50 cm⁻¹ is raised to that. Estimated vibrations come from a rule of ours, which turns a gas's rigid motions into soft vibrations and is fitted to calculated ones, so their prefactors are only typical ones. On 919 calculated states, most of them outside that fit, it misses the free energy's thermal part by 12% on average (about 13-fold in a rate at 280 °C), and by far more with bulky ligands, so it's shifted to match a like calculated state where there is one. Every site is taken to cover 0.2 nm², to match the calculated one, to ignore its neighbours and to trap each molecule that strikes it while it's empty. Desorption follows from that by detailed balance. “At once” marks a constant over kT/h, about 10¹³ s⁻¹, where this theory fails and no spread is given. A reaction's rate is how fast an unreacted site is converted for good, if that were its only reaction. A product can fall back until its by-product leaves, or until a further step uses it up, which is assumed to take a second. Only the time that a site spends unreacted is counted, so a rate can exceed that step's. The rate includes the wait for a molecule, so it can't exceed the collisions, and methods that all reach that limit may still differ on the barrier. Tunnelling, other conformers and a weakly bound molecule's free gliding are left out, so the spread isn't the whole error. These are single steps on an ideal face, and not rates of growth.", "celsius": [150, 250, 350, 450], "gas_pressure_Pa": 10, "log10_collisions_with_a_site_per_second": [4.2, 4.2, 4.1, 4.1], "the_whole_molecule": {"vibrations": "calculated", "entropy_of_adsorption_J_per_mol_K_at_250_C_and_1_bar": -194, "desorption": {"log10_prefactor_per_second_at_250_C": 18.1, "arrhenius_activation_energy_eV_at_250_C": {"r²SCAN+rVV10": 0.76, "rev-vdW-DF2": 0.65, "optB88-vdW": 0.89, "HSE06-D3(BJ)": 0.9, "ωB97M-V": 0.86}, "log10_rate_constant_per_second": {"r²SCAN+rVV10": [9.0, 10.7, 11.9, 12.7], "rev-vdW-DF2": [10.3, 11.8, 12.8, "at once"], "optB88-vdW": [7.5, 9.5, 10.9, 11.8], "HSE06-D3(BJ)": [7.4, 9.4, 10.8, 11.8], "ωB97M-V": [7.8, 9.8, 11.1, 12.0], "spread": [2.9, 2.4, 2.0, null]}}, "log10_share_of_sites_taken_if_it_did_not_react": {"r²SCAN+rVV10": [-4.8, -6.6, -7.8, -8.6], "rev-vdW-DF2": [-6.1, -7.6, -8.7, -9.4], "optB88-vdW": [-3.3, -5.4, -6.8, -7.7], "HSE06-D3(BJ)": [-3.2, -5.3, -6.7, -7.7], "ωB97M-V": [-3.6, -5.6, -7.0, -8.0], "spread": [2.9, 2.3, 2.0, 1.7]}}, "reactions": [{"equation": "Mo(MeCp)(CO)₂(NO) → Mo(MeCp)(CO)(NO)* + CO", "vibrations": "calculated", "over_its_transition_state_from_the_bound_molecule": {"log10_prefactor_per_second_at_250_C": 12.5, "arrhenius_activation_energy_eV_at_250_C": {"r²SCAN+rVV10": 1.26, "rev-vdW-DF2": 1.27, "optB88-vdW": 1.25, "HSE06-D3(BJ)": 1.26, "ωB97M-V": 1.15}, "log10_rate_constant_per_second": {"r²SCAN+rVV10": [-2.4, 0.4, 2.4, 3.8], "rev-vdW-DF2": [-2.6, 0.3, 2.3, 3.7], "optB88-vdW": [-2.3, 0.5, 2.5, 3.9], "HSE06-D3(BJ)": [-2.5, 0.4, 2.3, 3.7], "ωB97M-V": [-1.1, 1.5, 3.3, 4.6], "spread": [1.5, 1.2, 1.0, 0.9]}}, "log10_reverse_rate_constant_per_second": {"r²SCAN+rVV10": [6.5, 7.3, 7.9, 8.3], "rev-vdW-DF2": [6.6, 7.4, 8.0, 8.4], "optB88-vdW": [6.4, 7.3, 7.8, 8.2], "HSE06-D3(BJ)": [5.0, 6.1, 6.8, 7.4], "ωB97M-V": [3.4, 4.8, 5.8, 6.5], "spread": [3.2, 2.6, 2.2, 1.9]}, "desorption_of_its_by_product": {"log10_prefactor_per_second_at_250_C": 13.8, "arrhenius_activation_energy_eV_at_250_C": {"r²SCAN+rVV10": 0.11, "rev-vdW-DF2": 0.08, "optB88-vdW": 0.15, "HSE06-D3(BJ)": 0.11, "ωB97M-V": 0.11}, "log10_rate_constant_per_second": {"r²SCAN+rVV10": [12.5, 12.8, 12.9, 13.0], "rev-vdW-DF2": [12.8, 13.0, "at once", "at once"], "optB88-vdW": [12.0, 12.3, 12.6, 12.7], "HSE06-D3(BJ)": [12.5, 12.8, 12.9, 13.0], "ωB97M-V": [12.4, 12.7, 12.9, 13.0], "spread": [0.8, 0.7, null, null]}}, "log10_chance_that_a_colliding_molecule_reacts_before_it_leaves": {"r²SCAN+rVV10": [-11.4, -10.3, -9.5, -8.9], "rev-vdW-DF2": [-12.9, -11.5, -10.5, -9.8], "optB88-vdW": [-9.8, -9.0, -8.4, -8.0], "HSE06-D3(BJ)": [-9.9, -9.1, -8.5, -8.0], "ωB97M-V": [-8.9, -8.3, -7.8, -7.5], "spread": [4.0, 3.2, 2.7, 2.3]}, "log10_rate_per_site_per_second_if_it_were_the_only_reaction": {"r²SCAN+rVV10": [-7.2, -6.1, -5.4, -4.8], "rev-vdW-DF2": [-8.7, -7.3, -6.4, -5.7], "optB88-vdW": [-5.6, -4.8, -4.3, -3.9], "HSE06-D3(BJ)": [-5.7, -4.9, -4.4, -4.0], "ωB97M-V": [-4.7, -4.1, -3.7, -3.4], "spread": [4.0, 3.2, 2.7, 2.3]}}, {"equation": "N–H* + Mo(MeCp)(CO)₂(NO) → N–Mo(CO)₂(NO)* + MeCpH", "vibrations": "calculated and estimated", "over_its_transition_state_from_the_bound_molecule": {"log10_prefactor_per_second_at_250_C": 11.9, "log10_rate_constant_per_second": {"r²SCAN+rVV10": [-4.3, -1.2, 0.9, 2.4], "rev-vdW-DF2": [-4.3, -1.2, 0.9, 2.4], "optB88-vdW": [-3.8, -0.8, 1.2, 2.7], "HSE06-D3(BJ)": [-4.2, -1.1, 1.0, 2.5], "ωB97M-V": [-8.3, -4.5, -1.8, 0.1], "spread": [4.5, 3.7, 3.0, 2.6]}}, "log10_rate_per_site_per_second_if_it_were_the_only_reaction": {"r²SCAN+rVV10": [-9.1, -7.8, -6.9, -6.2], "rev-vdW-DF2": [-10.3, -8.8, -7.7, -7.0], "optB88-vdW": [-7.1, -6.2, -5.5, -5.1], "HSE06-D3(BJ)": [-7.4, -6.4, -5.7, -5.2], "ωB97M-V": [-11.9, -10.1, -8.8, -7.9], "spread": [4.8, 3.9, 3.3, 2.8]}}]}, "notes_on_the_results": {"doubts": ["D3's coefficients for Mo switch near these structures, by a step of about 0.09 eV for each such atom, so HSE06-D3(BJ)'s values are less sure."]}, "run_times": ["placing of the adsorbate's starts, by geometry alone: 4 s on 4 vCPUs (Intel Xeon).", "relaxations with a learned potential, and not DFT, 2 runs (125 atoms): 2 to 48 s each on one shared H100.", "anneals by molecular dynamics, and relaxations with a learned potential, and not DFT, 3 runs (111 to 125 atoms): 22 to 57 s each on one shared H100.", "search for poses with the learned potential PET-MAD-S 1.6.0 and D3 (125 atoms): 1,342 s on 16 vCPUs (AMD EPYC).", "r²SCAN+rVV10 relaxation, with the learned potential PET-MAD choosing the steps, 15 runs (105 to 125 atoms): 34 to 209 s each on 16 vCPUs (AMD EPYC, Intel Xeon).", "r²SCAN+rVV10 single point, with a search for lower electronic states, 17 runs (105 to 125 atoms): 40 to 335 s each on 16 vCPUs (AMD EPYC, Intel Xeon).", "r²SCAN+rVV10 relaxation of a molecule in the DFT code, with the learned potential PET-MAD choosing the steps (20 atoms): 102 s on 16 vCPUs (Intel Xeon).", "r²SCAN+rVV10 single point of a molecule in the DFT code, with a search for lower electronic states (20 atoms): 65 s on 16 vCPUs (AMD EPYC).", "search for the step's paths with the learned potential PET-MAD and D3(BJ), 2 runs (125 atoms): 3,866 to 4,387 s each on 32 vCPUs (AMD EPYC).", "first guesses at the step's saddles with the learned potential PET-MAD and D3(BJ), 2 runs (125 atoms): 496 to 519 s each on 16 vCPUs (AMD EPYC).", "searches for saddles and their ends with a learned potential, and not DFT, 6 runs (125 atoms): 22 to 252 s each on one shared H100.", "turning groups about their bonds, with no energies, 2 runs: 2 to 3 s each on 4 vCPUs (AMD EPYC).", "checks of the proposed structures with the learned potential PET-MAD and D3(BJ), 2 runs (125 atoms): 206 to 349 s each on 8 vCPUs (Intel Xeon).", "r²SCAN+rVV10 search for saddles and their ends in the DFT code, with the learned potential PET-MAD choosing the steps, 2 runs (125 atoms): 1,094 to 2,301 s each on 32 vCPUs (AMD EPYC, Intel Xeon).", "r²SCAN+rVV10 relaxation of a molecule in the DFT code, with the learned potential PET-MAD choosing the steps, 2 runs (2 to 14 atoms): 31 to 39 s each on 8 vCPUs (AMD EPYC, Intel Xeon).", "r²SCAN+rVV10 single point of a molecule in the DFT code, with a search for lower electronic states, 2 runs (2 to 14 atoms): 50 to 56 s each on 8 vCPUs (AMD EPYC, Intel Xeon).", "rev-vdW-DF2 single point of a molecule in the DFT code, with a search for lower electronic states (20 atoms): 19 s on 16 vCPUs (AMD EPYC).", "optB88-vdW single point of a molecule in the DFT code, with a search for lower electronic states (20 atoms): 22 s on 16 vCPUs (AMD EPYC).", "HSE06-D3(BJ) single point of a molecule in the DFT code, with a search for lower electronic states (20 atoms): 12 s on one H100.", "ωB97M-V single point of a molecule in the DFT code, with a search for lower electronic states (20 atoms): 24 s on one H100.", "rev-vdW-DF2 single point of a molecule in the DFT code, with a search for lower electronic states, 2 runs (2 to 14 atoms): 35 to 44 s each on 8 vCPUs (AMD EPYC, Intel Xeon).", "optB88-vdW single point of a molecule in the DFT code, with a search for lower electronic states, 2 runs (2 to 14 atoms): 11 to 42 s each on 8 vCPUs (AMD EPYC).", "HSE06-D3(BJ) single point of a molecule in the DFT code, with a search for lower electronic states, 2 runs (2 to 14 atoms): 11 to 24 s each on 8 vCPUs (AMD EPYC).", "ωB97M-V single point of a molecule in the DFT code, with a search for lower electronic states, 2 runs (2 to 14 atoms): 89 to 112 s each on 8 vCPUs (AMD EPYC, Intel Xeon).", "rev-vdW-DF2 single point, with a search for lower electronic states, 3 runs (105 to 125 atoms): 30 to 95 s each on 16 vCPUs (AMD EPYC, Intel Xeon).", "optB88-vdW single point, with a search for lower electronic states, 3 runs (105 to 125 atoms): 34 to 119 s each on 16 vCPUs (AMD EPYC, Intel Xeon).", "HSE06-D3(BJ) single point, with a search for lower electronic states (105 atoms): 18 s on one H200.", "ωB97M-V single point, with a search for lower electronic states (105 atoms): 25 s on one H200.", "rev-vdW-DF2 single points on 4 structures in the DFT code, with a search for lower electronic states (125 atoms): 163 s on 16 vCPUs (AMD EPYC).", "optB88-vdW single points on 4 structures in the DFT code, with a search for lower electronic states (125 atoms): 175 s on 16 vCPUs (AMD EPYC).", "HSE06-D3(BJ) single points on 4 structures in the DFT code, with a search for lower electronic states (125 atoms): 58 s on one H100.", "ωB97M-V single points on 4 structures in the DFT code, with a search for lower electronic states (125 atoms): 133 s on one H100.", "r²SCAN+rVV10 search for saddles and their ends in the DFT code, with the learned potential PET-MAD choosing the steps (125 atoms): 481 s on one H100.", "r²SCAN+rVV10 search for saddles and their ends in the DFT code, with the learned potential PET-MAD choosing the steps (125 atoms): 4,498 s on 16 vCPUs (Intel Xeon).", "HSE06-D3(BJ) single point, with a search for lower electronic states, 2 runs (111 to 125 atoms): 331 to 635 s each on 16 vCPUs (Intel Xeon).", "ωB97M-V single point, with a search for lower electronic states, 2 runs (111 to 125 atoms): 551 to 723 s each on 16 vCPUs (AMD EPYC).", "rev-vdW-DF2 single points on 5 structures in the DFT code, with a search for lower electronic states (125 atoms): 754 s on 16 vCPUs (Intel Xeon).", "optB88-vdW single points on 5 structures in the DFT code, with a search for lower electronic states (125 atoms): 402 s on 16 vCPUs (AMD EPYC).", "HSE06-D3(BJ) single points on 5 structures in the DFT code, with a search for lower electronic states (125 atoms): 798 s on 16 vCPUs (AMD EPYC).", "ωB97M-V single points on 5 structures in the DFT code, with a search for lower electronic states (125 atoms): 10,241 s on 16 vCPUs (Intel Xeon).", "r²SCAN+rVV10 force constants by finite differences in the DFT code, 20 runs (20 to 125 atoms): 158 to 1,599 s each on 16 vCPUs (AMD EPYC, Intel Xeon).", "r²SCAN+rVV10 force constants by finite differences in the DFT code (2 atoms): 30 s on 8 vCPUs (AMD EPYC)."]}